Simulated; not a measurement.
{"formula": "Na2CoF4", "space_group": "Pbam", "property": "effective masses", "method": {"name": "r²SCAN+U without spin–orbit coupling or phonons, as the bare bands' conductivity masses, averaged over each edge's carriers at 300 K", "program": "The DFT code and BoltzTraP2 26.3.1"}, "notes": ["A carrier's mass is the harmonic mean over directions.", "The distance to the next band is the least at one k-point, among the states within 0.1 eV of the edge.", "The moments are held in their order, which a real crystal may have lost at 300 K. Another order, even of nearly the same energy, can halve or double a heavy mass.", "Values are capped at 50 mₑ. A heavier mass is only rough, and the interpolation's noise can make it far too light.", "These masses can depend strongly on the U, and with the same U two codes differed by a quarter in one of our tests. Real carriers in such a crystal may hop as small polarons, which are left out.", "Coordinates of k are in the reciprocal axes of the conventional cell.", "The remaining notes are on the crystal's structure and ground state.", "In our tests on five chlorides and bromides, the gap in r²SCAN with a U was up to 1.5 eV too narrow. We have tested no fluoride, whose gap may be several eV too narrow.", "r²SCAN+U can choose the wrong magnetic order, or give one to a crystal that really has none."], "caution": "Some of these results are doubtful; see the notes after them.", "structure": {"cell": {"a": 5.561, "b": 9.491, "c": 3.185}, "sites": [["Na", "4g", 0.0696, 0.319, 0], ["Co", "2b", 0, 0, 0.5], ["F", "4g", 0.2304, 0.0436, 0], ["F", "4h", 0.1369, 0.8051, 0.5]], "relaxed_in": "r²SCAN+U (U = 2.3 eV on Co)", "starting_structure": "a guess, made by putting other elements into another crystal's structure, and relaxing or resizing it with learned potentials"}, "values": {"electron_mass_mₑ": 39, "electron_masses_by_direction_mₑ": {"along c": 13, "along a": "over 50", "along b": "over 50"}, "electron_density_of_states_mass_mₑ": 24, "effective_density_of_conduction_states_at_300_K_per_cm3": 2.9e+21, "conduction_bottom_at": "zone-boundary point k = (0, 0, 0.5)", "distance_to_the_next_conduction_band_of_its_spin_eV": 0.92, "hole_mass_mₑ": 31, "hole_masses_by_direction_mₑ": {"along c": 13, "along a": "over 50", "along b": "over 50"}, "hole_density_of_states_mass_mₑ": 17, "effective_density_of_valence_states_at_300_K_per_cm3": 1.7e+21, "valence_top_at": "zone-boundary point k = (0, 0, 0.5)", "distance_to_the_next_valence_band_of_its_spin_eV": 0.07}, "ground_state": {"method": "r²SCAN+U", "program": "dft", "energy_above_hull_meV_per_atom": 0, "magnetic_order": "antiferromagnetic", "kind_of_order_is_decided_in_this_method": false}, "notes_on_the_results": {"notes": ["Electrons, whose edge lies at the zone-boundary point k = (0, 0, 0.5): 13.1 mₑ along c, 13000 along a and 38000 along b, with a harmonic mean of 39.2. Their density-of-states mass, with all bands and valleys, is 23.5 mₑ. At the edge's own wavevector, the next band of its spin lies 1.18 eV higher. Among the states within 0.1 eV of the edge, that vertical distance falls to about 0.92 eV.", "Holes, whose edge lies at the zone-boundary point k = (0, 0, 0.5): 12.9 mₑ along c, 55 along a and 18000 along b, with a harmonic mean of 31.4. Their density-of-states mass, with all bands and valleys, is 16.7 mₑ. At the edge's own wavevector, the next band of its spin lies 0.10 eV lower. Among the states within 0.1 eV of the edge, that vertical distance falls to about 0.07 eV.", "The remaining notes are on the crystal's structure and ground state.", "The magnetic order is undecided, since the lowest states are too close to rank with confidence."], "on_the_method": {"known_error": "We have no test on magnets or on bands as narrow as its electrons' and holes', whose masses depend strongly on the functional and the U, and whose real carriers often hop as small polarons."}}, "run_times": {"this_property": ["r²SCAN+U single point with band energies, 4 runs (14 atoms, 216 k-points, spin-polarised): from 19 s (bands at 28 k-points) to 47 s (bands at 320 k-points) on 16 vCPUs (Intel Xeon), summing to 1.9 min.", "BoltzTraP2, band interpolation and Boltzmann transport (14 atoms, 6 bands, 95 irreducible k-points): 6 s on 4 vCPUs (AMD EPYC).", "Together these used 31 vCPU-minutes."]}}